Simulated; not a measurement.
{"formula": "Ba3AlF9", "space_group": "Pnma", "property": "point defect", "of": {"defect": "La on Ba's site", "site": ["Ba", "4c", 0.053, 0.25, 0.1015]}, "method": {"name": "HSE06 supercell at one k-point, with the atoms held where r²SCAN left them after a search in PBEsol, and corrected for its size", "program": "VASP 6.6.1, with our DFT code for the band gap and the permittivities, and pydefect 0.10.1 for the correction"}, "notes": ["Only the nearest neighbours are listed, so longer bonds may be left out.", "The remaining notes are on the crystal's structure and ground state.", "The gap of a halide in r²SCAN is typically 25 to 35% too narrow, by our tests."], "caution": "Some of these results are doubtful; see the notes after them.", "values": {"host_band_gap_eV": 8.95, "stable_charges": null, "transition_levels": [{"charges": "+1/0", "above_valence_band_eV": null, "below_conduction_band_eV": null}]}, "structure": {"cell": {"a": 10.072, "b": 5.543, "c": 14.835}, "sites": [["Ba", "4c", 0.053, 0.25, 0.1015], ["Ba", "4c", 0.1699, 0.25, 0.5429], ["Ba", "4c", 0.2653, 0.25, 0.8202], ["Al", "4c", 0.4788, 0.25, 0.1682], ["F", "4c", 0.1381, 0.25, 0.275], ["F", "4c", 0.3281, 0.25, 0.1011], ["F", "4c", 0.3601, 0.25, 0.6523], ["F", "8d", 0.0458, 0.0179, 0.4071], ["F", "8d", 0.0812, 0.5192, 0.7413], ["F", "8d", 0.1491, 0.0032, 0.9567]], "relaxed_in": "r²SCAN", "starting_structure": "a measured one from the Crystallography Open Database"}, "ground_state": {"method": "r²SCAN", "program": "our DFT code", "energy_above_hull_meV_per_atom": 8, "magnetic_order": "none"}, "notes_on_the_results": {"notes": ["Charges from +1 to −3 were calculated, in a supercell of 104 atoms whose images lie 11.1 Å apart. There, at one mean-value k-point, away from Γ, VASP relaxed 29 defect structures with PBEsol, and then, with r²SCAN, the best at each charge that the defect held. A relaxation stops, often at its first step in the second functional, once it is predicted to gain under 4 meV more in the first or 8 meV in the second, and that gain is counted. One that runs out of steps may have up to 50 meV left. The size correction (after Kumagai and Oba) uses a static permittivity of 8 to 55 by axis. Of three sites it is on the one that is lowest at a charge of +1, by 0.08 and 0.20 eV in PBEsol. Its other charges were started only there, and on another site its levels may differ.", "VASP then ran HSE06 on two of the defect's structures and on the perfect cell, with the atoms held. Those are the states that were stable in r²SCAN or might become so, with any other spin that lay lowest in PBEsol but that neither of the two could hold, and the hybrid hasn't tested any other charge. The valence-band top is the perfect cell's highest level, moved by r²SCAN's step from its k-point to the true top, and the gap of 8.9 eV is HSE06's by our DFT code.", "The study in r²SCAN has these doubts. At a charge of 0 the electron settles on La, whose empty 4f levels r²SCAN puts too low, so that charge's energy and levels aren't settled. The hybrid ran only on its structures, so a level beside a charge of 0 isn't settled here either.", "As the Fermi level rises through the gap, the defect's charge seems to go from +1 to 0. (+1/0) isn't settled: at a charge of 0, the study in r²SCAN, with self-interaction taken out, traps its electron, and the hybrid binds it less than that study does, and by under 0.6 eV if at all, on a structure from that study. It isn't known whether the defect can turn negative.", "Counting from the valence-band top, the study from r²SCAN's energies, in the same gap, has (+1/0) at 5.70 eV. That study's energy at a charge of 0 isn't plain r²SCAN's, whose self-interaction tends to spread a carrier. The trapped electron's energy is taken from its orbital, as calculated in the same structure without that carrier. Not all of that study's levels are settled.", "At a charge of +1, it has 9 F at 2.38 to 3.12 Å, where Ba had 10 F at 2.62 to 3.00 Å (of which 1 F is now 3.59 Å away).", "With self-interaction taken out, the study in r²SCAN traps an electron 3.25 eV from the conduction-band bottom, at a charge of 0. Methods can differ by half an eV or more on such a carrier, even on one structure.", "At a charge of −2 and −3 at least one starting structure didn't settle, or rearranged the whole cell, and is left out. Where La has a partly filled d or f shell, its levels are less sure, since its structures and spins come from semilocal functionals, and a hybrid too can misplace such a shell.", "These further numbers aren't settled. A state at a charge of 0 isn't counted, since a carrier is bound less than in r²SCAN with its self-interaction taken out. If it is counted, then by HSE06's own states, at +1 and 0, (+1/0) lies 0.03 eV below the conduction-band bottom.", "No starting structure put a second electron into the first one's distortion, so a state with two may lie lower than any here, which would deepen its level or add one.", "HSE06 often makes so wide a gap too narrow, by a few tenths of an eV or, in the widest, by over 2 eV, so levels may lie further from one edge or both than is given, and one just inside the true gap may be missed."], "on_the_method": {"known_error": "Twenty donors' levels were 0.13 eV from measured ones on average, but the eight deeper than 0.1 eV were 0.3 off and the worst 1.2."}}, "run_times": {"this_property": ["Our DFT code, r²SCAN single point (52 atoms, 12 k-points): 26 s on 4 vCPUs (AMD EPYC).", "Our DFT code, HSE06 single point (52 atoms, 8 k-points): 2.5 min on 32 vCPUs (AMD EPYC).", "Our DFT code, r²SCAN single point with band energies (52 atoms, 30 k-points, bands at 4 k-points): 21 s on 16 vCPUs (AMD EPYC).", "Our DFT code, r²SCAN DFPT Γ-point phonons, permittivity and Born charges with their ground state (52 atoms, 12 k-points, further k-points of its own for the field's response): 3.6 min on 16 vCPUs (AMD EPYC).", "pydefect, finite-size charge corrections, 45 runs: 2 to 5 s each on 4 vCPUs, summing to 2.1 min.", "Its runs, timed or not, include those on the perfect crystal, and the semilocal search for the defect's structures."]}}